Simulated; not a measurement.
{"formula": "SrCaMg2In4", "space_group": "R-3m", "property": "electric field gradients and quadrupole couplings", "method": {"name": "r²SCAN", "program": "dft", "known_error": "In our tests on 74 crystals, 83 quadrupole couplings of various elements lay typically 10% from the measured ones, and within 25% four times in five, though small ones can be far off."}, "notes": ["The gradients are for atoms at rest. Vzz is the tensor's principal value of largest size. A coupling is the size of eQVzz/h, for the isotope's tabulated quadrupole moment Q (Stone, IAEA, INDC(NDS)-0833, 2021). A site's number counts its element's sites in the structure's order.", "Spin–orbit coupling is left out, which can move the gradients at and beside In. In our tests it moved some heavy elements' by next to nothing, and Bi's in Bi₂Se₃ by over half."], "caution": "Some of these results are doubtful; see the notes after them.", "values": {"sites": {"Sr": {"Vzz_1e21_V_per_m2": -0.29, "asymmetry": 0.0, "isotope": "87Sr", "quadrupole_coupling_size_MHz": 2.12, "highest_NQR_line_MHz": 0.353}, "Ca": {"Vzz_1e21_V_per_m2": -0.74, "asymmetry": 0.0, "isotope": "43Ca", "quadrupole_coupling_size_MHz": 0.727, "highest_NQR_line_MHz": 0.156}, "Mg": {"Vzz_1e21_V_per_m2": 1.59, "asymmetry": 0.0, "isotope": "25Mg", "quadrupole_coupling_size_MHz": 7.63, "highest_NQR_line_MHz": 2.29}, "In1": {"Vzz_1e21_V_per_m2": 6.33, "asymmetry": 0.0, "Vzz_axis": "along c", "isotope": "115In", "quadrupole_coupling_size_MHz": 118, "highest_NQR_line_MHz": 19.7}, "In2": {"Vzz_1e21_V_per_m2": -1.82, "asymmetry": 0.0, "Vzz_axis": "along c (towards a neighbouring Ca)", "isotope": "115In", "quadrupole_coupling_size_MHz": 33.9, "highest_NQR_line_MHz": 5.65}}}, "structure": {"cell": {"a": 4.917, "c": 32.425}, "sites": [["Sr", "3a", 0, 0, 0], ["Ca", "3b", 0, 0, 0.5], ["Mg", "6c", 0, 0, 0.2394], ["In", "6c", 0, 0, 0.1169], ["In", "6c", 0, 0, 0.3962]], "relaxed_in": "r²SCAN", "starting_structure": "a calculated one from the Alexandria database"}, "ground_state": {"method": "r²SCAN", "program": "dft", "energy_above_hull_meV_per_atom": 87, "magnetic_order": "none"}, "notes_on_the_results": {"notes": ["By Löwdin's projections, In1's p orbital along the axis of Vzz holds 0.80 electrons, and the two across it 0.89 each on average; In2's p orbital along the axis of Vzz holds 0.86 electrons, and the two across it 0.83 each on average. These counts move charge from anions to cations, so they compare only between sites with like neighbours, and to about 0.03 electron. In our tests an imbalance of under 0.2 electron followed the gradient poorly.", "At Sr, Ca and Mg, a coarser mesh of k-points may change the gradient by up to a quarter, or by 0.04 × 10²¹ V/m² where it is small.", "The remaining notes are on the crystal's structure and ground state.", "The crystal's relaxation moved far from the starting structure."]}, "run_times": {"this_property": ["r²SCAN single point with electric field gradients, 2 runs (8 atoms): 8 s (968 k-points) and 16 s (2,646 k-points) on 16 vCPUs (AMD EPYC).", "r²SCAN single point (8 atoms, 400 k-points): 20 s on 4 vCPUs (AMD EPYC).", "Together these used 7.7 vCPU-minutes."]}}